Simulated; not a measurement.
{"formula": "AgMg2AlSe4", "space_group": "I-42m", "property": "point defect", "of": {"defect": "Mg on Ag's site"}, "method": {"name": "r²SCAN+rVV10 supercell at one k-point, searched from several starting structures in PBEsol, corrected for its size, and set against HSE06's band edges", "program": "VASP 6.6.1, with our DFT code for the band edges and the permittivity, and pydefect 0.10.1 for the correction", "known_error": "This sort of defect wasn't checked systematically, but donors' levels deeper than 0.1 eV were 0.4 eV from measured ones on average, and anion vacancies' 0.6 eV; formation energies were 0.5 eV off for Schottky and Frenkel pairs, nearly all in halides, and a like calculation of neutral oxygen vacancies was 0.8 eV off."}, "notes": ["Charges from +1 to −1 were calculated, in a supercell of 48 atoms whose images lie 11.0 Å apart. There, at one mean-value k-point, away from Γ, VASP relaxed eleven defect structures with PBEsol, and then, with r²SCAN+rVV10, the best at each charge that the defect held. A relaxation stops, often at its first step in the second functional, once it is predicted to gain under 4 meV more in the first or 8 meV in the second, and that gain is counted. One that runs out of steps may have up to 50 meV left. The size correction (after Kumagai and Oba) uses a static permittivity of 7.2 to 7.4 by axis.", "The remaining notes are on the crystal's structure and ground state.", "r²SCAN+rVV10 puts Cu's and Ag's filled d levels too high, so such a compound's gap is typically 0.6 to 1.1 eV too narrow, and can close."], "caution": "Some of these results are doubtful; see the notes after them.", "structure": {"cell": {"a": 5.972, "c": 11.287}, "sites": [["Ag", "2a", 0, 0, 0], ["Mg", "4d", 0, 0.5, 0.25], ["Al", "2b", 0, 0, 0.5], ["Se", "8i", 0.2305, 0.2305, 0.3775]], "relaxed_in": "r²SCAN+rVV10", "starting_structure": "a calculated one from the Alexandria database"}, "values": {"host_band_gap_eV": 2.91, "stable_charges": [1, 0], "transition_levels": [{"charges": "+1/0", "above_valence_band_eV": 2.86, "below_conduction_band_eV": 0.05, "kind": "shallow donor"}], "formation_energy_with_fermi_level_at_valence_band_top_eV": {"+1": -1.09, "0": 1.77, "-1": 5.25}, "formation_energy_with_fermi_level_in_mid_gap_eV": 0.37, "growth_for_these_energies": {"favours_the_defect": "most", "chemical_potentials_from_elements_at_0_K_eV": {"Mg": -2.36, "Ag": 0.0}, "in_equilibrium_with": ["the phases into which the crystal would decompose, in its place", "elemental Ag", "solid AgAlSe₂ from the Materials Project", "solid MgAl₂Se₄ (structure by analogy)"]}, "opposite_growth": {"chemical_potentials_from_elements_at_0_K_eV": {"Mg": -2.88, "Ag": -0.15}, "in_equilibrium_with": ["the phases into which the crystal would decompose, in its place", "solid MgSe from the Materials Project", "solid Ag₂Se from the Materials Project", "solid MgSe₂ from the Materials Project"], "adds_to_formation_energy_eV": 0.36}}, "ground_state": {"method": "r²SCAN+rVV10", "program": "our DFT code", "energy_above_hull_meV_per_atom": 10, "magnetic_order": "none"}, "notes_on_the_results": {"notes": ["Aligned by the mean electrostatic potential, HSE06's valence-band top lies 0.43 eV below r²SCAN+rVV10's, and its conduction-band bottom 0.12 eV above r²SCAN+rVV10's, whose gap is 2.35 eV with the supercell's settings. Unless it is said below, a deep level stays put while those edges move, so its depth changes by that edge's shift.", "The level (+1/0) is shallow: no deeper state of its electron was found by a search that began in PBEsol, and a hydrogen-like model with a calculated band mass of 0.2 free-electron masses binds it by roughly 0.05 eV. No negative state was found to be stable in the gap (though the crossing (+1/−1) lies only 0.26 eV inside the conduction band).", "At a charge of +1, it has 4 Se at 2.59 Å, where Ag had 4 Se at 2.66 Å.", "At a charge of −1 it or the atoms near it can rearrange, but the best such structure that was found misses being stable by 0.58 eV where it comes nearest: it has 4 Se at 2.59 to 2.88 Å and 1 Al at 2.85 Å, where Ag had 4 Se at 2.66 Å, and lies 0.5 Å off the site, and one Al atom has moved 1.2 Å towards the defect's site.", "These energies put the crystal 10 meV per atom above its competing phases of other formulas, which is within the functional's error, so it is taken as level with them, which narrows the chemical potentials' range or fixes them.", "At a charge of −1 the extra electrons spread widely from each of the search's usual starting structures that settled in PBEsol, whose conduction band lies too low. So four distorted starting structures were relaxed again at a k-point where that band lies 0.64 eV higher. The lowest structure that kept those electrons localised was relaxed in r²SCAN+rVV10 at the usual k-point, and kept them there too.", "With the Fermi level less than 1.09 eV above the valence-band top its energy is below zero, so it would form until it had pushed the Fermi level back.", "Only the nearest neighbours are listed, so longer bonds may be left out. HSE06 often makes so wide a gap too narrow, by a few tenths of an eV or, in the widest, by over 2 eV, so levels may lie further from one edge or both than is given, and one just inside the true gap may be missed. The edges' error also passes into the formation energies of charged states, and of those with a shallow or localised carrier."]}, "run_times": {"this_property": ["Our DFT code, r²SCAN single point, 2 runs (8 atoms): 6 s (75 k-points) and 15 s (200 k-points) on 4 vCPUs (Intel Xeon).", "Our DFT code, r²SCAN single point with band energies, 3 runs (8 atoms): from 6 s (75 k-points, bands at 10 k-points) to 13 s (75 k-points, bands at 50 k-points) on 4 vCPUs (Intel Xeon), summing to 28 s.", "Our DFT code, HSE06 single point with band energies (8 atoms, 75 k-points, bands at 1 k-point): 47 s on 16 vCPUs (AMD EPYC).", "Our DFT code, r²SCAN DFPT Γ-point phonons, permittivity and Born charges with their ground state (8 atoms, 75 k-points, further k-points of its own for the field's response): 67 s on 4 vCPUs (Intel Xeon 6975P-C).", "pydefect, finite-size charge corrections, 11 runs: 2 to 3 s each on 4 vCPUs, summing to 31 s.", "Its runs, timed or not, include those on the perfect crystal, and any on an element, but not those behind its hull of competing phases."]}}